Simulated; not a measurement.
{"formula": "BiInO3", "space_group": "Pna2_1", "property": "point defect", "of": {"defect": "N on O's site", "site": ["O", "4a", 0.0457, 0.611, 0.4619]}, "method": {"name": "r²SCAN supercell at one k-point, searched from several starting structures in PBEsol, corrected for its size, and set against HSE06's band edges", "program": "VASP 6.6.1, with our DFT code for the band edges and the permittivity, and pydefect 0.10.1 for the correction", "known_error": "Twenty-four acceptors' levels were 0.26 eV from measured ones on average, and mostly too deep; formation energies were 0.5 eV off for Schottky and Frenkel pairs, nearly all in halides, and a like calculation of neutral oxygen vacancies was 0.8 eV off."}, "notes": ["N₂ and O₂ are taken as no richer than at 1000 K and 1 bar, and all else is at 0 K.", "Only the nearest neighbours are listed, so longer bonds may be left out. In such a compound of Bi, HSE06's gap may be too wide as well as too narrow, and the levels' depths err with it. The edges' error also passes into the formation energies of charged states, and of those with a shallow or localised carrier.", "The remaining notes are on the crystal's structure and ground state.", "With spin–orbit coupling a gap in r²SCAN is usually too narrow, so it needn't be nearer the real one than the gap without."], "caution": "Some of these results are doubtful; see the notes after them.", "values": {"host_band_gap_eV": 4.18, "stable_charges": null, "transition_levels": [{"charges": "+1/0", "above_valence_band_eV": null, "below_conduction_band_eV": null}, {"charges": "0/-1", "above_valence_band_eV": 1.14, "below_conduction_band_eV": 3.04}], "formation_energy_with_fermi_level_at_valence_band_top_eV": {"+1": null, "0": 3.48, "-1": 4.62}, "formation_energy_with_fermi_level_in_mid_gap_eV": 2.53, "growth_for_these_energies": {"favours_the_defect": "most", "chemical_potentials_from_elements_at_0_K_eV": {"N": -1.03, "O": -2.14}, "in_equilibrium_with": ["the phases into which the crystal would decompose, in its place", "elemental Bi", "N₂ gas at 1000 K and 1 bar", "solid In₂O₃ from the Materials Project"]}, "unpaired_electrons": {"+1": null, "0": 1, "-1": 0}, "capture_of_a_carrier": {"charge_before": 0, "captures": "electron", "zero_phonon_line_eV": 3.04, "relaxation_energy_eV": 0.7, "mean_phonon_energy_meV": 50, "huang_rhys_factor": 14.2, "classical_barrier_to_nonradiative_capture_eV": 1.93, "emission_peak_if_radiative_eV": 2.33, "emission_width_at_300_K_eV": 0.51}}, "structure": {"cell": {"a": 5.965, "b": 5.624, "c": 8.436}, "sites": [["Bi", "4a", 0.062, 0.0049, 0], ["In", "4a", 0.0023, 0.5023, 0.2208], ["O", "4a", 0.0457, 0.611, 0.4619], ["O", "4a", 0.1671, 0.163, 0.2254], ["O", "4a", 0.2045, 0.197, 0.6427]], "relaxed_in": "r²SCAN", "starting_structure": "a calculated one from the Materials Project"}, "ground_state": {"method": "r²SCAN", "program": "our DFT code", "energy_above_hull_meV_per_atom": 29, "magnetic_order": "none"}, "notes_on_the_results": {"notes": ["Charges from +3 to −1 were calculated, in a supercell of 80 atoms whose images lie 11.2 Å apart. There, at one mean-value k-point, away from Γ, VASP relaxed 16 defect structures with PBEsol, and then, with r²SCAN, the best at each charge that the defect held. A relaxation stops, often at its first step in the second functional, once it is predicted to gain under 4 meV more in the first or 8 meV in the second, and that gain is counted. One that runs out of steps may have up to 50 meV left. The size correction (after Kumagai and Oba) uses a static permittivity of 18 to 79 by axis. Of three sites it is on the one that is lowest at a charge of −1, by 0.07 and 0.08 eV in PBEsol. Its other charges were started only there, and on another site its levels may differ.", "Aligned by the mean electrostatic potential, HSE06's valence-band top lies 0.54 eV below r²SCAN's, and its conduction-band bottom 0.18 eV above r²SCAN's, whose gap is 3.45 eV with the supercell's settings. These values leave out spin–orbit coupling, which narrows the ground state's gap by 0.41 eV. Unless it is said below, a deep level stays put while those edges move, so its depth changes by that edge's shift.", "At a charge of −1, it has 2 In at 2.14 to 2.26 Å and 2 Bi at 2.20 to 2.30 Å, where O had 2 In at 2.14 to 2.29 Å and 2 Bi at 2.28 to 2.44 Å. At a charge of 0, with one unpaired electron and 60% of the atoms' spin on one N and one O, it has 2 In at 2.17 to 2.30 Å and 2 Bi at 2.30 Å, where O had 2 In at 2.14 to 2.29 Å and 2 Bi at 2.28 to 2.44 Å. At a charge of +1, it has 2 In at 2.17 to 2.34 Å and 2 Bi at 2.19 to 2.33 Å, where O had 2 In at 2.14 to 2.29 Å and 2 Bi at 2.28 to 2.44 Å. At a charge of +3, it has 2 In at 2.20 to 2.38 Å and 2 Bi at 2.24 to 2.28 Å, where O had 2 In at 2.14 to 2.29 Å and 2 Bi at 2.28 to 2.44 Å.", "These energies put the crystal 29 meV per atom above its competing phases of other formulas, which is within the functional's error, so it is taken as level with them, which narrows the chemical potentials' range or fixes them.", "At a charge of 0 the defect can capture an electron from the conduction-band bottom, which frees 3.04 eV. The atoms then move, by 2.3 amu^½ Å in mass-weighted distance, and give 0.70 eV to phonons, so the emission peaks at 2.33 eV. Of that relaxation, 0.28 eV is the correction for the cell's size, mostly for the ions' polarisation beyond it. The motion and its forces are only those within the cell. By the forces that set off that motion, the phonons' mean energy is 50 meV, and so the Huang–Rhys factor is 14. That makes the band 0.44 eV wide at half its height in the cold, and 0.51 eV at 300 K. The two states' parabolas cross 1.9 eV up, which is the classical barrier to capture without light. Any error in HSE06's gap passes into these energies. Stiff modes rule the phonons' mean energy, so the Huang–Rhys factor is a lower bound. The electron is taken from its band's edge, though by this method it first traps itself in this crystal, by 0.51 eV, which would lower the zero-phonon line by as much. In our tests in GaN, this method's emission peaks were 0.15 to 0.9 eV too low.", "This method gives each carrier all of its band edge's move from r²SCAN to HSE06, or none of it, though a carrier may really take a part. Carriers that several atoms near the defect share are given none, which may leave the calculated state too low at a charge of +3, +2, +1 and 0. So the energy at a charge of +3, +2 or +1 turns on that, and isn't settled. That leaves the list of stable charges and the levels (+3/+1) and (+1/0) unsettled.", "At a charge of +3, but for the move of the valence-band top to HSE06's, holes are bound hardly more deeply than in the perfect crystal, if at all, and may lie on the host. So that charge isn't counted. Whether a charge more positive than +1 is stable isn't known, since that turns on an energy that this method can't give.", "With two or more holes, this defect may have a lower structure than the search found, since the atoms around it can then bond or move in more ways than were tried. So the values that this is likeliest to change aren't given, and the others are for the structures that were found.", "The remaining notes are on the crystal's structure and ground state.", "Without spin–orbit coupling, a wide gap in r²SCAN of an oxide of Bi is typically within about 10% of the measured edge of absorption."]}, "run_times": {"this_property": ["Our DFT code, r²SCAN single point (20 atoms, 36 k-points): 16 s on 4 vCPUs (AMD EPYC).", "Our DFT code, HSE06 single point with band energies (20 atoms, 24 k-points, bands at 7 k-points): 2.0 min on 16 vCPUs (AMD EPYC).", "Our DFT code, r²SCAN single point with band energies (20 atoms, 64 k-points, bands at 4 k-points): 19 s on 4 vCPUs (AMD EPYC).", "Our DFT code, r²SCAN DFPT Γ-point phonons, permittivity and Born charges with their ground state (20 atoms, 36 k-points, further k-points of its own for the field's response): 62 s on 16 vCPUs (AMD EPYC).", "pydefect, finite-size charge corrections, 27 runs: 2 to 3 s each on 4 vCPUs (AMD EPYC), summing to 61 s.", "Its runs, timed or not, include those on the perfect crystal, and any on an element, but not those behind its hull of competing phases."]}}